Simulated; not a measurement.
{"formula": "Sc2Ni2Sn3", "space_group": "Cmcm", "property": "optical response and colour of a metal", "method": {"name": "r²SCAN", "program": "dft", "known_error": "In our tests on 21 metals, its reflectance near 633 nm missed the measured one by 4 percentage points in the median, but by 19 to 28 in copper, TiN and AuAl₂, and in an earlier test by 38 in VN."}, "notes": ["The spectrum is that of independent particles, without local fields or spin–orbit coupling. The free electrons' damping isn't calculated, but taken as 0.1 eV. The transitions between bands are smeared by 0.1 eV, and their lifetimes, which would smooth peaks and dips, are left out.", "A reflectance is a flat surface's at normal incidence, and the colour is that of its mirror reflection in daylight. They and ε are means over polarisations. The film is free-standing and has that mean ε, and the sunlight is AM1.5G. The sphere is far smaller than the wavelength, and a value for a range is a mean over photon energy.", "The lowest plasmon is taken as the first energy at which ε₁ rises through zero with an ε₂ under 2, or under 5 if that zero is sharp. The strongest peak of energy loss can lie far higher. Over 8 eV ε₁ often grazes zero, so the plasmon can be many eV wide, and another zero could have counted. Its energy hasn't been tested against measurement.", "The remaining notes are on the crystal's structure and ground state.", "r²SCAN puts grey tin, the reference for Sn, about 0.1 eV per atom too far below white tin, the metal (against the real difference in Mehl et al., arXiv:2010.07168). So a metal's formation energy can be about 0.1 eV too high for each Sn atom, as our fit to measured intermetallics also finds, with a wide scatter. That changes its energy above the hull only where elemental Sn is a competing phase."], "caution": "The crystal's structure or ground state is in some doubt; see the notes after the results.", "structure": {"cell": {"a": 4.206, "b": 18.846, "c": 6.867}, "sites": [["Sc", "4c", 0, 0.0278, 0.25], ["Sc", "4c", 0, 0.8328, 0.25], ["Ni", "8f", 0, 0.2921, 0.548], ["Sn", "4c", 0, 0.2121, 0.25], ["Sn", "8f", 0, 0.4233, 0.0375]], "relaxed_in": "r²SCAN", "starting_structure": "a guess, made by putting other elements into a known structure and scaling its cell"}, "values": {"unscreened_plasma_energy_of_free_electrons_eV": 2.87, "least_unscreened_plasma_energy_over_polarisations_eV": 2.62, "polarisation_of_plasmon_and_onset": "along a", "lowest_plasmon_eV": 14.66, "interband_onset_eV": null, "reflectance_percent": {"450 nm": 50, "550 nm": 48, "633 nm": 49, "650 nm": 50}, "permittivity_at_633_nm": {"ε1": 2.9, "ε2": 18}, "interband_ε2": {"0.5 eV": 48, "0.75 eV": 32, "1 eV": 29, "1.25 eV": 34, "1.5 eV": 24, "2 eV": 18, "3 eV": 16, "5 eV": 9.6}, "colour_CIELAB": {"L*": 75, "a*": 2, "b*": -1, "C*": 2}, "sunlight_absorbed_by_an_opaque_piece_percent": 46, "daylight_through_a_10_nm_film_percent": 26, "width_of_hyperbolic_range_eV": 0.0, "absorption_of_a_small_sphere_in_water_um2_per_um3": {"400 to 700 nm": 13, "700 to 1350 nm": 5.4}, "mean_interband_ε2_from_800_to_2500_nm": 32}, "ground_state": {"method": "r²SCAN", "program": "dft", "energy_above_hull_meV_per_atom": 84, "magnetic_order": "none"}, "notes_on_the_results": {"notes": ["The free electrons' plasma energy is 2.87 eV (3.2 along a, 2.6 along b and 2.8 along c). The plasmon is given for light polarised along a, where the crystal conducts best. That polarisation's ε₁ first rises through zero at 1.13 eV, but with an ε₂ of 18 that is too damped to count as a plasmon. The lowest zero that is sharp, or has little loss, is the plasmon at 14.66 eV.", "For light polarised along a, the ε₂ of the transitions between bands is already over 1 at 0.3 eV, the lowest energy that is looked at, so no onset is given. A clear window, in which it stays under 1 just above the plasmon, is looked for only where the plasmon lies under 5 eV.", "At 633 nm, depending on the polarisation, it reflects 46% along a, 53% along b and 49% along c, a contrast of 7 points.", "The absorption of a small sphere of it in water has no strong, clear peak between 0.5 and 5 eV, but rises to 56 μm² per μm³ by 5 eV. The sphere's plasmon needs ε₁ near −3.5 and a small ε₂.", "From 2.69 eV to 3.84 eV, ε₁ is negative for one polarisation and positive for another, and that is the widest of several such stretches. But to count as hyperbolic it has to be larger in size than ε₂ in both, and no such range is 0.05 eV wide. Within that stretch it comes nearest at 3.09 eV, where ε is 3.0 + 16i along a, −3.5 + 17i along b and 1.8 + 15i along c.", "The remaining notes are on the crystal's structure and ground state.", "The crystal's relaxation moved far from the starting structure."]}, "run_times": {"this_property": ["r²SCAN single point with independent-particle optics (14 atoms, 240 k-points, 120-point k-mesh for the optics, 220 bands, k·p interpolation between the k-points): 5.3 min on 4 vCPUs (Intel Xeon)."]}}